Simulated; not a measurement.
{"formula": "Y3Fe2Si3", "space_group": "Cmcm", "property": "magnetic moments under pressure", "method": {"name": "r²SCAN, from cells of slightly less and more volume with the shape and atoms relaxed, at 0 K", "program": "dft", "known_error": "In our tests of r²SCAN on three strongly magnetic metals, the net moment's fall with pressure was within 12% of the measured one in two of them, but three times too small in YFe₂, and in 29 crystals whose d ln m/d ln V was 1 or more, another meta-GGA found no magnetic order in half, and typically differed by a factor of two in the rest."}, "notes": ["The remaining notes are on the crystal's structure and ground state.", "r²SCAN puts the magnetic metals Cr, Fe and Co too low in energy beside many of their compounds, so one that has been made can seem unstable, most of all where that element is among its competing phases.", "r²SCAN can give a metal moments that are too large, or that the real one lacks, and can choose the wrong order."], "values": {"log_moment_slope_with_log_volume": 1.17, "hydrostatic_bulk_modulus_GPa": 91.7}, "structure": {"cell": {"a": 4.136, "b": 10.543, "c": 13.854}, "sites": [["Y", "4c", 0, 0.1342, 0.25], ["Y", "8f", 0, 0.4192, 0.1137], ["Fe", "8f", 0, 0.285, 0.5816], ["Si", "4c", 0, 0.8277, 0.25], ["Si", "8f", 0, 0.1184, 0.0386]], "relaxed_in": "r²SCAN", "starting_structure": "a calculated one from the Materials Project"}, "ground_state": {"method": "r²SCAN", "program": "dft", "energy_above_hull_meV_per_atom": 39, "magnetic_order": "antiferromagnetic"}, "notes_on_the_results": {"notes": ["With 2% less and more volume (steps of 0.02 in ln V), and the shape and atoms relaxed, in the same magnetic order, the pressure changes by +1.91 and −1.76 GPa, which is a bulk modulus of 91.7 GPa. Each 1% of volume changes a by 0.24%, b by 0.41% and c by 0.35%.", "The integral of the spin density's size, which is 0.78 μB per atom, changes by −2.38% when squeezed and by +2.29% when stretched, so d ln m/d ln V is 1.17."]}, "run_times": {"this_property": ["r²SCAN relaxation in a fixed cell, 8 runs (16 atoms, 288 k-points, spin-polarised): from 59 s (3 steps) to 3.6 min (5 steps) on 16 vCPUs, summing to 16 min."]}}